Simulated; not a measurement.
{"formula": "Mn3VS6", "space_group": "R3", "property": "Bader charges", "method": {"name": "r²SCAN, with Bader's analysis of the density", "program": "our DFT code", "known_error": "In our tests on over 100 crystals, our DFT code's and VASP's mean charges of an element differed by 0.01 e in the median, and by about 0.3 e at most, in perchlorates, where our DFT code's match a calculation with all the electrons."}, "notes": ["A Bader charge is not an oxidation state: in a salt it's usually smaller, and in an alloy it also counts how the atoms share the space.", "Our own script averages the atoms' charges, and gives any maximum of the density on a bond between two like atoms of a non-metal or metalloid to those atoms.", "Electrons between the atoms, as in an electride, count as an atom's unless the density has a maximum there.", "The remaining notes are on the crystal's structure and ground state.", "Without a U, r²SCAN can turn an insulating sulfide or selenide with moments into a metal, as r²SCAN did GaV₄S₈ in our tests, though most such metals had no gap in HSE06 either.", "r²SCAN can give a metal moments that are too large, or that the real one lacks, and can choose the wrong order."], "caution": "The crystal's structure or ground state is in some doubt; see the notes after the results.", "structure": {"cell": {"a": 6.116, "c": 16.507}, "sites": [["Mn", "3a", 0, 0, 0], ["Mn", "3a", 0, 0, 0.1922], ["Mn", "3a", 0, 0, 0.5003], ["V", "3a", 0, 0, 0.6945], ["S", "9b", -0.0019, 0.3107, 0.0941], ["S", "9b", 0.0249, 0.6648, 0.2621]], "relaxed_in": "r²SCAN", "starting_structure": "a calculated one from the Alexandria database"}, "values": {"mean_charges_e": {"Mn": 1.34, "V": 1.53, "S": -0.93}, "mean_basin_volumes_Å3": {"Mn": 10.1, "V": 9.8, "S": 23.0}}, "ground_state": {"method": "r²SCAN", "program": "our DFT code", "energy_above_hull_meV_per_atom": 43, "magnetic_order": "ferromagnetic"}, "notes_on_the_results": {"notes": ["The remaining notes are on the crystal's structure and ground state.", "The Mn and V ions lie on a symmetry axis and, by a rough count from the net moment, may have their d level partly filled, and no run started from a Jahn–Teller distortion that alternates from ion to ion. So r²SCAN could have missed a gap that needs such a distortion, or an order of the orbitals or charges."]}, "run_times": {"this_property": ["Our DFT code, r²SCAN single point with Bader charges (10 atoms, 8×8×8 k-mesh, spin-polarised): 46 s on 16 vCPUs (AMD EPYC)."]}}